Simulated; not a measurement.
{"formula": "ZrNbO4", "space_group": "P2_1/c", "property": "magnetic ground state among collinear orders", "method": {"name": "r²SCAN", "program": "dft", "known_error": "On oxides and halides that come out as metals without a U in our tests, it told rightly whether a magnet has a net moment or is an antiferromagnet in 25 of 44, and gave moments to 32 of 38 that have no magnetic order. Its competing phases and elements may have used one too. Put on one zero, their energies agreed within 0.13 meV per atom in nine of ten, but about one magnetic run in fifty ended in another state."}, "notes": ["The moments are spins alone, and a site's is that within a sphere whose radius is about 0.4 of its atom's shortest bond. That holds only a third to three quarters of a 4d or 5d ion's spin.", "Without a U, r²SCAN can turn an insulating oxide or halide with moments into a metal.", "r²SCAN can give a metal moments that are too large, or that the real one lacks, and can choose the wrong order."], "caution": "Some of these results are doubtful; see the notes after them.", "values": {"magnetic_order": "antiferromagnetic", "kind_of_order_is_decided_in_this_method": true, "net_moment_μB_per_formula_unit": 0.0, "site_moments_μB": {"Nb": [0.45, -0.45]}, "list_of_orders": [{"order": "parallel spins", "energy_meV_per_magnetic_atom": 0}, {"order": "the ground state's order (spins opposed in none of the Nb–Nb pairs at 3.78 Å, all at 5.75 Å, none at 5.81 Å and all at 5.85 Å)", "energy_meV_per_magnetic_atom": 11.0}, {"order": "spins opposed in 1/4 of the Nb–Nb pairs at 3.78 Å, none at 5.75 Å, half at 5.81 Å and 1/4 at 5.85 Å", "energy_meV_per_magnetic_atom": 21}, {"order": "spins opposed in half of the Nb–Nb pairs at 3.78 Å, all at 5.75 Å, none at 5.81 Å and half at 5.85 Å", "energy_meV_per_magnetic_atom": 35}, {"order": "spins opposed in all of the Nb–Nb pairs at 3.78 Å, all at 5.75 Å, none at 5.81 Å and none at 5.85 Å (0.3 μB on Nb)", "energy_meV_per_magnetic_atom": 59}]}, "structure": {"cell": {"a": 5.784, "b": 4.821, "c": 5.814, "beta": 112.94}, "sites": [["Zr", "2a", 0, 0, 0], ["Nb", "2d", 0.5, 0, 0.5], ["O", "4e", 0.1521, 0.1938, 0.3492], ["O", "4e", 0.3557, 0.7083, 0.6515]], "relaxed_in": "r²SCAN", "starting_structure": "a calculated one from the Alexandria database"}, "ground_state": {"method": "r²SCAN", "program": "dft", "energy_above_hull_meV_per_atom": 99}, "notes_on_the_results": {"notes": ["By their coarse meshes of k-points, the list's energies can be several meV off.", "Another structure of this formula, one from the Materials Project in space group C2/c, lies 19 meV per atom below the crystal.", "Spins are parallel out to 4.82 Å, and opposed in all of the Nb–Nb pairs at 5.78 Å and in none at 5.81 Å. The spins form alternating (100) layers, 5.3 Å apart.", "This is the lowest state found from 15 collinear starts. The list's distances and energies, per Nb, are from rougher runs with fewer k-points, on the structure relaxed from parallel spins. With the two compared states relaxed and with the full k-points, this state lies 10.0 meV per Nb below parallel spins. The list leaves out further states, from +36 up.", "This order ends lower than in the list, after a relaxation that shifts atoms by up to 0.05 Å."]}}